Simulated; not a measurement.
{"formula": "InTaO4", "space_group": "P2/c", "property": "relaxed structure and ground state", "method": {"name": "r²SCAN", "program": "ABINIT 10.8.3", "in_general": "The crystal is relaxed with density functional theory in ABINIT, a plane-wave PAW code, using r²SCAN, a meta-GGA functional, with spin. DFT starts from a learned potential's guess (PET-MAD or PET-OMat) where that lies near the starting structure, and from the starting structure too where the guess goes far. A few collinear magnetic orders are tried wherever a moment survives, and the relaxation keeps the starting symmetry unless such an order lowers it. All this is at 0 K, for perfectly ordered crystals, without zero-point energy, spin–orbit coupling, a Hubbard U or long-range dispersion forces. ABINIT's PAW files are the JTH set, which was made with PBE.", "caveats": ["With this program's PAW files, the formation energies of some oxides, nitrides and fluorides lay 0.04 to 0.07 eV per atom from another program's in tests."]}, "structure": {"cell": {"a": 4.838, "b": 5.801, "c": 5.17, "beta": 91.33}, "sites": [["In", "2e", 0, 0.1765, 0.25], ["Ta", "2f", 0.5, 0.6725, 0.25], ["O", "4g", 0.2404, 0.1204, 0.5993], ["O", "4g", 0.2854, 0.3967, 0.0636]], "relaxed_in": "r²SCAN", "starting_structure": "a measured one from the Crystallography Open Database", "before_relaxation": {"space_group": "P2/c", "cell": {"a": 4.83, "b": 5.775, "c": 5.157, "beta": 91.43}, "sites": [["In", "2e", 0, 0.1784, 0.25], ["Ta", "2f", 0.5, 0.674, 0.25], ["O", "4g", 0.2398, 0.1191, 0.5986], ["O", "4g", 0.2848, 0.397, 0.0632]]}}, "values": {"volume_Å3_per_atom": 12.09, "density_g_per_cm3": 8.24, "formation_energy_eV_per_atom": -2.627, "band_gap_eV": 4.24, "least_direct_gap_eV": 4.43, "magnetic_order": "none"}, "measured": ["Measured at an unlisted temperature: a = 4.830 Å, b = 5.775 Å, c = 5.157 Å and β = 91.43° (Malingowski et al., Inorganic Chemistry, 2012; COD 4329321). The relaxed volume is 0.9% larger. In the measured cell, the relaxed fractional coordinates put every atom within 0.02 Å of its measured place."], "notes_on_the_results": {"notes": ["Relaxed InTaO₄: space group P2/c, 12 atoms in the primitive cell, 12.09 Å³ per atom, 8.24 g/cm³", "Neighbours: In has 6 O (2 at 2.13, 2 at 2.15 and 2 at 2.23 Å) [InO₆ octahedron, angles 79 to 106°]. Ta has 6 O (2 at 1.89, 2 at 1.99 and 2 at 2.13 Å) [TaO₆ octahedron, uneven bonds, angles 75 to 101°]. O1 has 1 Ta at 1.89 Å and 2 In at 2.15 and 2.23 Å. O2 has 2 Ta at 1.99 and 2.13 Å and 1 In at 2.13 Å. The shortest Ta–Ta distance is 3.27 Å, In–In 3.30 Å and In–Ta 3.61 Å.", "Formation energy: −2.627 eV per atom, from fcc In (space group Fm-3m), bcc Ta (space group Im-3m) and O₂ molecules.", "Magnetism: no moments survive from a start with parallel spins.", "Band gap (r²SCAN): 4.24 eV, indirect, from a point near k = (0.33, 0, −0.26) to a point near k = (0.13, 0, 0.45). The least direct gap is 4.43 eV, at a point near k = (0.09, 0, 0.4). Here k is in the reciprocal axes of the conventional cell."]}, "run_times": {"this_calculation": ["ABINIT, r²SCAN single point, 2 runs (12 atoms): 2.0 min (36 k-points, spin-polarised, light settings) and 2.1 min (150 k-points) on 16 vCPUs (AMD EPYC).", "The learned potential PET-OMat, finite-difference Hessian to precondition DFT's relaxation (12 atoms): 8 s on 4 vCPUs (Intel Xeon).", "ABINIT, r²SCAN relaxation (12 atoms, 36 k-points, 2 steps): 2.3 min on 16 vCPUs (AMD EPYC).", "ABINIT, r²SCAN single point with band energies (12 atoms, 72 k-points, bands at 199 k-points): 3.1 min on 16 vCPUs (AMD EPYC).", "Together these used 2.5 vCPU-hours."]}}